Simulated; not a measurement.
{"formula": "AlWO4", "space_group": "Cmmm", "property": "surface energy and band edges", "of": {"face": "(0 1 0)", "termination": "O, with AlWO2 at 1.35 Å beneath it as cut"}, "method": {"name": "r²SCAN+U (U = 3 eV on W) on a slab", "program": "dft", "known_error": "Magnets with a gap are untested, and on ten faces of other crystals ionisation energies were on average 0.8 eV too low in r²SCAN and 0.4 eV off in HSE06, and up to 1.7 and 1.1 too low. No slab in those tests had a U."}, "notes": ["Those differ slightly, which adds to the error of any difference between the runs, and can by itself fail a check.", "The slab was started in the crystal's magnetic order, and no other was tried at the face.", "The band edges are the crystal's own, and leave out the face's states in the gap.", "The moments are sizes, for each element's outermost atoms, however deep those lie. Each is within a sphere whose radius is about 0.4 of its atom's shortest bond, so a change in that bond at the face changes the value by that alone.", "The cut breaks 10.7 Al–O (1.88 Å) bonds per nm², for the two new faces together.", "The slab is bare and stoichiometric. A learned potential (PET-OMat) chose its cut and starting positions, from which r²SCAN+U relaxed it, with its middle held. A reconstruction may have been missed.", "The values leave out spin–orbit coupling.", "The remaining notes are on the crystal's structure and ground state.", "A measured crystal that otherwise matches it is reported with a distortion to a lower symmetry, which the calculated one lacks.", "The gap in r²SCAN+U may be too narrow, but a U on Mo or W can also open a gap in a crystal that is really a metal.", "The magnetic orders were compared without spin–orbit coupling, which is strong on W, and can change which is lowest.", "r²SCAN+U can choose the wrong magnetic order, or give one to a crystal that really has none.", "A U can give moments to a compound with one d electron that really has none, as it does the metal SrVO₃, and VO₂, whose ions really pair."], "caution": "Some of these results are doubtful; see the notes after them.", "values": {"surface_energy_J_per_m2": 1.01, "ionisation_energy_eV": 6.58, "electron_affinity_eV": 4.51, "gap_at_face_eV": 1.08, "filled_surface_states_above_valence_top_eV": 0.99, "tensile_surface_stress_averaged_over_directions_N_per_m": 0.4, "outer_atoms_move_out_from_slab_middle_A": {"O": -0.05}, "moment_within_spheres_of_topmost_atoms_μB": {"W": 0.39}, "their_moment_within_spheres_in_the_crystal_μB": {"W": 0.41}}, "structure": {"cell": {"a": 6.304, "b": 6.469, "c": 2.96}, "sites": [["Al", "2a", 0, 0, 0], ["W", "2c", 0.5, 0, 0.5], ["O", "4h", 0.1973, 0, 0.5], ["O", "4i", 0, 0.2906, 0]], "relaxed_in": "r²SCAN+U (U = 3 eV on W)", "starting_structure": "a calculated one from the Materials Project", "slab": {"atoms": 72, "thickness_A": 19.4, "surface_cell": {"a": 5.92, "b": 6.96, "gamma": 64.8}}}, "ground_state": {"method": "r²SCAN+U", "program": "dft", "energy_above_hull_meV_per_atom": 7, "magnetic_order": "antiferromagnetic"}, "notes_on_the_results": {"notes": ["A calculation of the band edges in HSE06 failed, since the slab's spins changed in one of its runs.", "The surface stress isn't converged with thickness: a thinner slab gives 0.9 N/m.", "In the slab's middle, the orbitals that have a U started from the crystal's own filling. Near its faces they went on from a thinner slab's, which had started from that too. The free atoms were slightly shaken. Some or all of the outer W ions ended in another filling than the crystal's. The outer ions' other fillings weren't searched, and one may lie lower.", "The remaining notes are on the crystal's structure and ground state.", "The crystal lies 7 meV per atom above another structure of this formula, a measured one (COD 1544388) in space group C2/m.", "A U works against bonds between atoms of Mo or W, and favours moments in their place: in our tests with r²SCAN, it removed the pairs of MoO₂'s measured structure, and took the real La₂Mo₂O₇ from 9 to 67 meV per atom above the hull. Here such atoms have moments and lie near enough to bond, so those moments, the structure and any gap may be false, and the crystal may seem more stable than it is."]}, "run_times": {"this_property": ["The learned potential PET-OMat, first guess at the structure, which DFT may not use (12 atoms): 9 s on 4 vCPUs (AMD EPYC).", "The learned potential PET-OMat, screening and relaxations of candidate slabs, 3 runs (at most 96 atoms): from 66 s (1 face) to 5.8 min (13 faces) on 16 vCPUs (AMD EPYC), summing to 9.2 min.", "r²SCAN+U relaxation in a fixed cell, 10 runs (spin-polarised): from 12 s (12 atoms, 128 k-points, 6 steps) to 3.9 min (48 atoms, 9 k-points, cell with vacuum, 22 steps) on 16 vCPUs (AMD EPYC), summing to 13 min.", "r²SCAN+U single point, 5 runs (12 atoms, spin-polarised): from 8 s (128 k-points) to 9 s (100 k-points) on 4 vCPUs (AMD EPYC), summing to 44 s.", "r²SCAN+U single point, 9 runs (spin-polarised, cell with vacuum): from 16 s (36 atoms, 9 k-points) to 56 s (60 atoms, 20 k-points) on 16 vCPUs (AMD EPYC), summing to 5.7 min.", "r²SCAN+U single point with band energies, 3 runs (spin-polarised, cell with vacuum): from 1.9 min to 2.5 min (both of those: 72 atoms, 12 k-points, bands at 29 k-points) on 16 vCPUs (AMD EPYC), summing to 6.5 min.", "r²SCAN+U single point with band energies (12 atoms, 60 k-points, bands at 1 k-point, spin-polarised): 6 s on 4 vCPUs (AMD EPYC).", "HSE06 single point with band energies (12 atoms, 60 k-points, bands at 3 k-points, spin-polarised): 16 s on 16 vCPUs (AMD EPYC).", "PBEsol+U single point, 2 runs (12 atoms, 36 k-points, spin-polarised): 5 to 6 s each on 4 vCPUs (AMD EPYC).", "PBEsol+U search for the lowest filling of the orbitals (12 atoms, 36 k-points, spin-polarised, light settings): 16 s on 4 vCPUs (AMD EPYC).", "HSE06 single point with band energies (12 atoms, 60 k-points, bands at 3 k-points, spin-polarised): 56 s on 16 vCPUs (AMD EPYC).", "HSE06 single point, with its SCF unconverged (48 atoms, 6 k-points, spin-polarised, cell with vacuum): 3.3 min on 16 vCPUs (AMD EPYC).", "HSE06 single point, 3 runs (spin-polarised, cell with vacuum): from 11 min (36 atoms, 9 k-points) to 42 min (48 atoms, 6 k-points) on 16 vCPUs (AMD EPYC), summing to 78 min.", "Together these used 31 vCPU-hours.", "These runs were for 3 cuts of its faces together."]}}